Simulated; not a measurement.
{"material": "amorphous SiO₂/largely crystalline HfO₂ with an oxide layer of 50% Be and 50% C, at 3.6×10¹⁴ cations/cm²", "family": "thinner and thicker dipole layers between amorphous silica and largely crystalline hafnia", "design": {"dopant": "Be", "codopant": "C", "share": 50, "cations": 4}, "added_cations_1e14_per_cm2": {"Be": 1.81, "C": 1.81}, "method": "Learned potentials made this structure. NEP89 quenched the two films, and PET-MAD relaxed them, and then, with every mass set to 25 u, melted the middle of the stack at 5000 K, held it at 3200 K for 4.5 ps, cooled it to 1400 K in 9 ps and then to 100 K, and relaxed it. r²SCAN at 500 eV (PAW, Γ point, dipole correction) then relaxed it for up to 12 steps, towards 0.12 eV/Å. Atoms tagged 0 stayed where the potentials put them, and those tagged 2 moved as one body. The undoped stacks' and crystalline oxides' values were calculated beforehand in the DFT code, with the same PAW files. A threshold shift is the vacuum step of a blank, which is the same stack with a layer of HfO₂, less this stack's. In trials with C alone, at eight cations a cell, no chain of bonds joined the silica to the hafnia in 12 of 16 cells. The shift of such a cell is that of two separate faces with the oxide between them, and not of a bonded gate stack. About half of the carbon was free CO₂. The blank's layer has as many cations as this one. What HSE06 adds to the blank is taken from a blank with eight. No cell was tested for whether bonds still join the silica to the hafnia.", "check_against_measurements": "At this dose the method failed its check. With La, Al and Y, mean shifts from the blank were 0.165 V off, where predicting no shift gives 0.166, though the three came out in the measured order. From the stack with no layer, which wasn't the check's zero, they were 0.05 V off. The measured values were interpolated or scaled from other doses, and the other elements and quantities are unchecked at this one. No measured shift was compared for Be. No measured shift was compared for C.", "limits": "There is no silicon channel, gate metal or fixed charge, and the layer was put at the interface by hand. The potentials have no explicit long-range electrostatics. PET-MAD's energies favour large dipoles more than r²SCAN's do, so it probably exaggerates differences between layers. The slab's free faces can set its gap. The melt's height is fixed by an assumed volume for each oxide, which the added thickness mostly repeats.", "note": "This is one small glass. Its step scatters from glass to glass by 0.6 to 1.2 V, depending on the layer, so only the mean of many is a prediction. A state's shares are as the DFT code divides it among the atoms, and another division would give other shares.", "zero_of_the_shifts": "The blank only adds HfO₂ to HfO₂, which should shift nothing, yet its vacuum step lies 0.21 ± 0.05 V from that of the stack with no layer, for an unknown cause. So the zero of these shifts is unsure by about that much, and those from the blank were mostly more negative than the measured ones. This layer's mean shift is negative from the blank and positive from the stack with no layer, so the calculation doesn't show which way it moves a threshold.", "threshold_shift_of_all_cells_V": {"mean": -0.078, "standard_error": 0.097, "cells": 120, "mean_from_the_stack_with_no_layer": 0.145}, "r2SCAN": {"vacuum_step_hafnia_less_silica_eV": -1.617, "slab_gap_eV": 4.398, "highest_filled_state_shares": {"Si": 0.0, "O": 0.95, "Hf": 0.05, "Be": 0.0, "C": 0.0}, "lowest_empty_state_shares": {"Si": 0.0, "O": 0.4, "Hf": 0.6, "Be": 0.0, "C": 0.0}, "threshold_shift_V": 0.031, "largest_force_left_eV_per_angstrom": 0.039, "dopants": {"Be": {"effective_coordination_number": 3.69, "oxygen_bond_angstrom": 1.649, "share_of_its_oxygens_on_Si": 0.12, "share_of_its_oxygens_on_Hf": 0.75}, "C": {"effective_coordination_number": 2.48, "oxygen_bond_angstrom": 1.218, "share_of_its_oxygens_on_Si": 0.2, "share_of_its_oxygens_on_Hf": 0.2}}, "Si_O_Si_bridges": 46, "oxygens_on_one_Si": 4, "O_O_bonds": 0}, "structure_from_the_learned_potentials": {"cell_angstrom": [10.5, 10.5, 28.0], "elements": "Si Si Si Si O Si O O O O O O O O Si O Si O O O O Si Si O Si O Si Si O Si O Si O O Si O O Si Si O Si O O O Si O Si O O O O O O O O Si O O O Si O O O O O O Si O O O Si O O O O Hf Hf Hf O O Hf O Hf O Hf O O Hf O O Hf Hf O O Hf Hf O O Hf Hf O O O O Hf O O Hf O Hf O O Hf O O O O O O O Hf O O O O Hf Hf O O O O O Hf Hf O O O O O O O O Hf Hf Be C O O O C O Be O O", "tags": "1011010101001010100110011001000000101001000111001101111100101101010111101222222221111221111221211111112211122121212122121112112122111222121222221111111111", "positions_angstrom": [[5.189, 9.872, 11.826], [0.029, 0.477, 6.379], [3.992, 1.929, 11.786], [1.393, 1.146, 10.077], [0.359, 4.674, 5.74], [9.33, 2.563, 11.29], [9.82, 3.483, 7.762], [8.442, 1.274, 11.776], [0.684, 6.24, 7.949], [6.784, 9.641, 11.968], [0.181, 1.954, 5.727], [3.672, 9.9, 8.031], [10.177, 7.583, 10.272], [10.15, 7.222, 5.751], [4.401, 3.917, 9.678], [7.643, 7.976, 5.829], [10.304, 6.212, 9.35], [6.54, 6.491, 7.627], [8.519, 3.264, 5.459], [4.865, 10.221, 10.273], [1.397, 8.565, 12.159], [5.299, 6.483, 8.638], [2.772, 0.63, 7.43], [4.007, 3.135, 12.962], [8.226, 10.2, 11.438], [7.267, 3.893, 7.681], [9.726, 9.904, 8.9], [1.94, 5.041, 11.283], [4.418, 3.445, 8.13], [9.18, 8.419, 6.255], [9.658, 9.838, 5.579], [4.358, 3.107, 6.56], [4.987, 6.878, 5.548], [2.139, 1.494, 8.658], [0.394, 3.756, 13.703], [1.559, 10.446, 6.587], [4.176, 8.653, 12.276], [0.732, 6.16, 6.319], [6.57, 6.749, 6.038], [5.28, 7.975, 9.222], [3.713, 6.039, 6.211], [9.44, 8.628, 7.874], [3.912, 6.239, 7.815], [4.867, 2.667, 10.621], [4.155, 9.125, 9.332], [2.745, 6.401, 11.69], [8.556, 4.02, 8.636], [9.779, 0.637, 7.823], [4.283, 3.971, 14.992], [9.959, 6.96, 12.944], [2.232, 6.563, 5.818], [0.239, 2.148, 10.582], [5.331, 5.275, 9.738], [9.389, 9.341, 12.137], [8.475, 3.285, 10.09], [10.358, 8.071, 11.861], [7.074, 5.351, 5.388], [8.817, 5.601, 8.959], [9.644, 3.395, 12.656], [9.993, 3.36, 6.15], [0.596, 5.248, 10.396], [2.583, 1.298, 11.222], [3.708, 4.437, 5.863], [0.598, 10.206, 9.796], [3.584, 1.677, 6.471], [1.559, 4.27, 12.649], [7.146, 3.866, 6.056], [2.929, 4.223, 10.287], [2.869, 8.449, 10.031], [8.41, 10.009, 9.832], [2.806, 8.012, 11.596], [5.812, 2.971, 5.826], [0.809, 0.29, 18.934], [0.684, 6.634, 22.559], [7.687, 6.634, 22.552], [4.186, 0.015, 21.081], [5.936, 2.68, 22.182], [7.686, 0.017, 21.083], [5.936, 4.15, 20.789], [9.438, 6.678, 20.596], [9.435, 2.679, 22.189], [8.243, 8.178, 15.522], [4.358, 9.328, 17.479], [7.633, 0.309, 18.956], [0.763, 9.672, 17.07], [5.937, 6.678, 20.596], [9.437, 4.15, 20.798], [4.022, 4.39, 17.071], [4.099, 0.247, 18.927], [6.038, 5.004, 17.189], [7.602, 9.403, 16.898], [7.687, 5.265, 21.079], [7.682, 3.827, 22.609], [0.559, 8.123, 18.467], [0.686, 5.267, 21.085], [9.465, 6.899, 18.577], [9.103, 3.571, 17.215], [7.833, 8.063, 18.402], [0.448, 4.404, 17.033], [2.243, 1.768, 18.415], [9.766, 6.142, 16.792], [5.826, 8.09, 16.896], [2.433, 1.43, 20.599], [2.435, 9.403, 20.798], [9.219, 1.773, 18.416], [7.646, 0.368, 14.725], [2.594, 8.606, 17.077], [0.684, 0.017, 21.085], [5.938, 1.427, 20.599], [6.0, 6.659, 18.408], [2.432, 6.681, 20.601], [0.834, 2.507, 14.623], [4.186, 5.266, 21.08], [0.085, 4.927, 14.834], [4.188, 6.632, 22.555], [0.436, 8.534, 15.482], [9.435, 9.402, 20.793], [4.187, 3.825, 22.607], [4.278, 7.948, 18.881], [5.937, 9.399, 20.792], [5.882, 1.474, 18.539], [5.911, 0.2, 16.937], [7.788, 5.485, 18.92], [0.685, 1.384, 22.56], [4.254, 2.713, 18.191], [9.801, 7.087, 14.943], [2.436, 2.679, 22.185], [7.325, 2.808, 18.493], [7.684, 9.076, 22.609], [0.683, 9.077, 22.61], [0.674, 5.518, 18.899], [2.458, 5.733, 16.935], [2.41, 6.993, 18.47], [2.435, 7.929, 22.186], [4.187, 9.074, 22.609], [0.686, 3.827, 22.612], [9.359, 0.172, 17.05], [7.686, 1.384, 22.558], [4.15, 5.494, 18.892], [4.185, 1.383, 22.554], [2.436, 4.152, 20.796], [9.435, 1.43, 20.602], [5.936, 7.928, 22.182], [9.435, 7.928, 22.182], [2.006, 2.057, 15.568], [7.364, 1.491, 14.59], [7.072, 2.599, 14.486], [0.53, 2.808, 18.548], [4.806, 0.759, 12.566], [3.887, 3.001, 14.272], [2.213, 3.231, 16.775], [7.614, 4.226, 17.831], [2.001, 0.749, 16.648], [3.403, 1.936, 14.74]]}, "structure_after_r2SCAN": {"cell_angstrom": [10.5, 10.5, 28.0], "elements": "Si Si Si Si O Si O O O O O O O O Si O Si O O O O Si Si O Si O Si Si O Si O Si O O Si O O Si Si O Si O O O Si O Si O O O O O O O O Si O O O Si O O O O O O Si O O O Si O O O O Hf Hf Hf O O Hf O Hf O Hf O O Hf O O Hf Hf O O Hf Hf O O Hf Hf O O O O Hf O O Hf O Hf O O Hf O O O O O O O Hf O O O O Hf Hf O O O O O Hf Hf O O O O O O O O Hf Hf Be C O O O C O Be O O", "tags": "1011010101001010100110011001000000101001000111001101111100101101010111101222222221111221111221211111112211122121212122121112112122111222121222221111111111", "positions_angstrom": [[5.177, 9.826, 11.821], [0.029, 0.477, 6.379], [3.983, 1.851, 11.68], [1.365, 1.122, 10.052], [0.359, 4.674, 5.74], [9.241, 2.511, 11.203], [9.82, 3.483, 7.762], [8.368, 1.243, 11.751], [0.684, 6.24, 7.949], [6.77, 9.568, 11.933], [0.181, 1.954, 5.727], [3.672, 9.9, 8.031], [10.185, 7.628, 10.179], [10.15, 7.222, 5.751], [4.404, 3.904, 9.667], [7.643, 7.976, 5.829], [10.3, 6.224, 9.326], [6.54, 6.491, 7.627], [8.519, 3.264, 5.459], [4.837, 10.198, 10.28], [1.365, 8.466, 12.152], [5.299, 6.483, 8.638], [2.772, 0.63, 7.43], [3.916, 3.106, 12.774], [8.2, 10.166, 11.415], [7.267, 3.893, 7.681], [9.726, 9.904, 8.9], [1.932, 5.013, 11.245], [4.418, 3.445, 8.13], [9.18, 8.419, 6.255], [9.658, 9.838, 5.579], [4.358, 3.107, 6.56], [4.987, 6.878, 5.548], [2.139, 1.494, 8.658], [0.204, 3.747, 13.512], [1.559, 10.446, 6.587], [4.146, 8.626, 12.284], [0.732, 6.16, 6.319], [6.57, 6.749, 6.038], [5.275, 7.972, 9.227], [3.713, 6.039, 6.211], [9.44, 8.628, 7.874], [3.912, 6.239, 7.815], [4.868, 2.599, 10.537], [4.138, 9.108, 9.326], [2.768, 6.347, 11.679], [8.556, 4.02, 8.636], [9.779, 0.637, 7.823], [3.907, 4.012, 14.76], [9.777, 6.868, 12.702], [2.232, 6.563, 5.818], [0.183, 2.097, 10.559], [5.325, 5.269, 9.74], [9.402, 9.348, 12.095], [8.387, 3.209, 10.016], [10.324, 8.05, 11.777], [7.074, 5.351, 5.388], [8.817, 5.601, 8.959], [9.47, 3.481, 12.466], [9.993, 3.36, 6.15], [0.6, 5.272, 10.364], [2.555, 1.22, 11.188], [3.708, 4.437, 5.863], [0.603, 10.175, 9.779], [3.584, 1.677, 6.471], [1.472, 4.224, 12.577], [7.146, 3.866, 6.056], [2.92, 4.184, 10.263], [2.86, 8.42, 10.031], [8.396, 10.01, 9.811], [2.792, 7.959, 11.589], [5.812, 2.971, 5.826], [0.377, 0.193, 18.565], [0.213, 6.539, 22.179], [7.216, 6.539, 22.172], [3.716, -0.08, 20.701], [5.465, 2.584, 21.802], [7.215, -0.078, 20.703], [5.465, 4.055, 20.409], [8.967, 6.584, 20.216], [8.964, 2.584, 21.808], [7.814, 8.16, 15.169], [3.882, 9.264, 17.063], [7.162, 0.212, 18.564], [0.33, 9.624, 16.707], [5.466, 6.583, 20.216], [8.966, 4.055, 20.418], [3.568, 4.336, 16.807], [3.642, 0.156, 18.548], [5.586, 4.958, 16.858], [7.135, 9.36, 16.547], [7.216, 5.17, 20.699], [7.211, 3.732, 22.229], [0.081, 8.06, 18.078], [0.216, 5.172, 20.704], [8.994, 6.84, 18.216], [8.644, 3.5, 16.849], [7.36, 7.987, 18.033], [0.006, 4.322, 16.706], [1.817, 1.678, 18.084], [9.27, 6.049, 16.452], [5.377, 8.041, 16.512], [1.962, 1.335, 20.219], [1.964, 9.308, 20.418], [8.757, 1.705, 18.037], [7.275, 0.461, 14.448], [2.123, 8.516, 16.71], [0.213, -0.078, 20.705], [5.467, 1.332, 20.219], [5.556, 6.621, 18.028], [1.961, 6.586, 20.221], [0.509, 2.439, 14.392], [3.715, 5.171, 20.7], [-0.164, 4.902, 14.612], [3.717, 6.537, 22.175], [0.005, 8.472, 15.132], [8.964, 9.306, 20.413], [3.716, 3.73, 22.227], [3.826, 7.888, 18.475], [5.466, 9.304, 20.412], [5.42, 1.391, 18.162], [5.445, 0.15, 16.539], [7.342, 5.401, 18.554], [0.214, 1.29, 22.18], [3.815, 2.653, 17.917], [9.371, 7.032, 14.655], [1.965, 2.584, 21.805], [6.857, 2.729, 18.105], [7.214, 8.981, 22.229], [0.212, 8.982, 22.23], [0.2, 5.445, 18.538], [2.005, 5.672, 16.603], [1.942, 6.941, 18.104], [1.964, 7.834, 21.806], [3.716, 8.979, 22.229], [0.215, 3.732, 22.232], [8.924, 0.106, 16.693], [7.215, 1.289, 22.178], [3.682, 5.446, 18.558], [3.714, 1.288, 22.174], [1.965, 4.057, 20.416], [8.964, 1.335, 20.222], [5.465, 7.833, 21.802], [8.964, 7.833, 21.802], [1.688, 1.988, 15.294], [6.974, 1.581, 14.314], [6.675, 2.69, 14.207], [0.069, 2.698, 18.18], [4.808, 0.734, 12.537], [3.619, 3.007, 14.046], [1.815, 3.158, 16.502], [7.167, 4.158, 17.472], [1.658, 0.655, 16.306], [3.096, 1.944, 14.478]]}, "run_times": ["melt and quench of 2 cells with the learned potential PET-MAD, 64 runs (154 atoms): 2,190 to 4,213 s each on 4 vCPUs (AMD EPYC, Intel Xeon).", "r²SCAN relaxation, 121 runs (154 atoms): 111 to 4,008 s each on 16 vCPUs (AMD EPYC, Intel Xeon).", "HSE06 single point, 4 runs (154 atoms): 328 to 388 s each on 16 vCPUs (AMD EPYC)."]}